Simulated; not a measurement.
{"formula": "Ti3Sn", "space_group": "Cmcm", "property": "vacancy", "of": {"defect": "Ti vacancy", "site": ["Ti", "8g", 0.2365, 0.9283, 0.25], "charge": 0}, "method": {"name": "r²SCAN supercell, relaxed in a fixed cell", "program": "dft", "known_error": "In 25 pure metals the vacancy's energy was 0.3 eV from the measured one on average and up to 1.1 eV off; no alloy or metallic compound was checked, and of magnetic compounds only two oxides, whose O vacancies were 0.3 and 0.9 eV too high."}, "notes": ["It is in an antiferromagnetic supercell of 64 atoms that repeats every 11.2 Å.", "In the compound the chemical potential of Ti is at most its element's, and wherever it is lower, the vacancy costs less by as much.", "An element's sites are numbered in the order in which the structure lists them.", "The values leave out spin–orbit coupling.", "The remaining notes are on the crystal's structure and ground state.", "r²SCAN can give a metal moments that are too large, or that the real one lacks, and can choose the wrong order."], "caution": "The crystal's structure or ground state is in some doubt; see the notes after the results.", "structure": {"cell": {"a": 5.736, "b": 10.629, "c": 4.739}, "sites": [["Ti", "4c", 0, 0.1826, 0.25], ["Ti", "8g", 0.2365, 0.9283, 0.25], ["Sn", "4c", 0, 0.6667, 0.25]], "relaxed_in": "r²SCAN", "starting_structure": "a calculated one from the Materials Project"}, "values": {"formation_energy_with_its_atom_put_in_its_element_eV": 1.55, "the_same_with_no_atom_moved_eV": 1.78, "element_as": "ω-Ti (space group P6/mmm, lower in r²SCAN than its usual form)", "change_of_net_moment_muB": 3.2}, "ground_state": {"method": "r²SCAN", "program": "dft", "energy_above_hull_meV_per_atom": 5, "magnetic_order": "antiferromagnetic"}, "notes_on_the_results": {"notes": ["Of the sites that DFT relaxed, the cheapest is Ti2.", "Relaxing moves the nearest atoms: 8 Ti by 0.06 to 0.18 Å inwards; 4 Sn by 0.04 Å outwards on average.", "A learned potential (PET-OMat) gave DFT its first guesses, and found no other low minimum by pushing the atoms around this vacancy. Also relaxed: Ti1, 0.10 eV higher (its largest move is Ti's 0.09 Å); another Ti2, 0.10 eV higher (its largest move is Ti's 0.07 Å).", "The remaining notes are on the crystal's structure and ground state.", "The crystal lies 5 meV per atom above another structure of this formula, one built by analogy in space group Pm-3n.", "In its magnetic order, a distortion strains the crystal by up to 0.9% and shifts atoms by up to 0.08 Å, which is averaged out in the structure that is given."]}, "run_times": {"this_property": ["The learned potential PET-OMat, relaxations of a supercell with a vacancy (63 atoms, 3 defect positions): 33 s on 16 vCPUs (AMD EPYC).", "r²SCAN relaxation in a fixed cell, 4 runs (16 k-points, spin-polarised): from 2.9 min (64 atoms, 5 steps) to 4.0 min (63 atoms, 6 steps) on 16 vCPUs (AMD EPYC), summing to 15 min.", "r²SCAN single point, 5 runs (spin-polarised): from 37 s (16 atoms, 64 k-points) to 2.2 min (63 atoms, 16 k-points) on 16 vCPUs (AMD EPYC), summing to 7.8 min.", "r²SCAN single point, 3 runs (63 atoms, 5×5×5 k-mesh, spin-polarised): 5.9 to 8.0 min each on 32 vCPUs (AMD EPYC), summing to 21 min.", "Together these used 17 vCPU-hours.", "Its runs, timed or not, include those on the perfect crystal, but not any shared ones behind its element's energy."]}}